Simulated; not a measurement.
{"formula": "CuIn4SnS8", "space_group": "R3m", "property": "plasma frequency and Fermi velocity", "method": {"name": "r²SCAN", "program": "The DFT code and BoltzTraP2 26.3.1", "known_error": "In our tests on 28 metals, its plasma frequencies missed the measured ones by 13% in the median and were mostly too high, most of all in the magnets Fe and FeSn, at 1.7 and 2.6 times the measured."}, "notes": ["BoltzTraP2 interpolated the bands from 85 irreducible k-points. The sums over the Fermi surface are at 300 K, without spin–orbit coupling. The plasma frequency is Drude's, unscreened. All electrons are taken to have one mean free path λ, which isn't calculated. Correlations that make electrons heavier are left out."], "values": {"plasma_frequency_eV": 2.05, "rms_fermi_velocity_1e5_m_per_s": 4.45, "resistivity_times_mean_free_path_1e-16_ohm_m2": 54.4, "lowest_plasma_frequency_eV": 1.8, "highest_plasma_frequency_eV": 2.16, "resistivity_times_mean_free_path_along_best_axis_1e-16_ohm_m2": 47.9, "resistivity_times_mean_free_path_along_worst_axis_1e-16_ohm_m2": 74.6}, "structure": {"cell": {"a": 7.663, "c": 18.483}, "sites": [["Cu", "3a", 0, 0, 0], ["In", "3a", 0, 0, 0.244], ["In", "9b", 0.1741, 0.8259, 0.4536], ["Sn", "3a", 0, 0, 0.6282], ["S", "3a", 0, 0, 0.3802], ["S", "3a", 0, 0, 0.8696], ["S", "9b", 0.1664, 0.8336, 0.7075], ["S", "9b", 0.1773, 0.8227, 0.2016]], "relaxed_in": "r²SCAN", "starting_structure": "a calculated one from the Alexandria database"}, "ground_state": {"method": "r²SCAN", "program": "dft", "energy_above_hull_meV_per_atom": 40, "magnetic_order": "none"}, "notes_on_the_results": {"notes": ["The plasma frequency is 2.16 eV in the ab plane and 1.80 along c, with a root mean square of 2.05. On their own k-mesh, these sums have 0.18 states per eV and atom at the Fermi level.", "The resistivity times λ is 47.9 × 10⁻¹⁶ Ω m² in the ab plane and 74.6 along c, with a harmonic mean of 54.4."]}, "run_times": {"this_property": ["r²SCAN single point with band energies, 3 runs (14 atoms, 175 k-points): from 16 s (bands at 32 k-points) to 41 s (bands at 320 k-points) on 16 vCPUs (AMD EPYC), summing to 74 s.", "BoltzTraP2, band interpolation and Boltzmann transport, 2 runs (14 atoms, 4 bands): 3 s (32 irreducible k-points) and 3 s (85 irreducible k-points) on 4 vCPUs (AMD EPYC).", "Together these used 20 vCPU-minutes."]}}